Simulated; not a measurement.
{"formula": "CsPuSnTe3", "space_group": "P2_1/m", "property": "magnetic ordering temperature, exchange couplings and magnons", "method": {"name": "r²SCAN linear response, with a classical Monte Carlo", "program": "The DFT code and UppASD 6.0.2", "known_error": "Our tests had too few crystals with such spins to give its error."}, "notes": ["These values belong to the calculated collinear order, which may well not be the real one, and another order would have others.", "The spins are turned slightly, with all the electrons free to relax, and the energy is mapped on E = −Σ J e·e over pairs of unit vectors, so a positive J favours parallel spins.", "The response is on a k-mesh of 70 points, with 132 empty bands and a smearing of 0.05 eV.", "The Curie–Weiss temperature is much rougher than an ordering temperature, and can have the wrong sign where couplings compete.", "With the same couplings, quantum spins S would have mean-field and Curie–Weiss temperatures (S + 1)/S times as large as these classical ones.", "The remaining notes are on the crystal's structure and ground state.", "A partly filled 5f shell has several states in r²SCAN, and a calculation can end in one that is up to 0.1 eV per atom above the lowest, with another gap and another ranking of the magnetic orders.", "The ground state's two gaps alone don't show whether spin–orbit coupling has inverted the bands.", "With moments on an open 5f shell, the gap in r²SCAN+rVV10 was typically one to two thirds of HSE06's in our tests, both without spin–orbit coupling, which may narrow them.", "With spin–orbit coupling a gap in r²SCAN+rVV10 is usually too narrow, unless the bands are inverted, so it needn't be nearer the real one than the gap without.", "r²SCAN+rVV10 can choose the wrong magnetic order, or give one to a crystal that really has none."], "caution": "Some of these results are doubtful; see the notes after them.", "values": {"curie_temperature_K": null}, "structure": {"cell": {"a": 9.731, "b": 4.464, "c": 12.211, "beta": 111.01}, "sites": [["Cs", "2e", 0.2233, 0.25, 0.2726], ["Pu", "2e", 0.6304, 0.25, 0.1594], ["Sn", "2e", 0.1285, 0.25, 0.5538], ["Te", "2e", 0.1239, 0.25, 0.7847], ["Te", "2e", 0.6094, 0.25, 0.8974], ["Te", "2e", 0.6595, 0.25, 0.4283]], "relaxed_in": "r²SCAN+rVV10", "starting_structure": "a calculated one from the Alexandria database"}, "ground_state": {"method": "r²SCAN+rVV10", "program": "dft", "energy_above_hull_meV_per_atom": 11, "magnetic_order": "ferromagnetic", "kind_of_order_is_decided_in_this_method": false}, "notes_on_the_results": {"notes": ["Because of the f moments of Pu, none of the figures below is given as a value.", "In this calculation it is an insulator. Its spins are Pu 5.01 μB, with what they induce around them. Spin–orbit coupling is left out, and the functional describes the f moments of Pu badly, so what follows may be far from the truth.", "The chief couplings in meV, each with the first atom's number of such neighbours: Pu–Pu −1.74 (2 at 4.42 Å), +3.90 (2 at 4.46 Å), −0.24 (2 at 8.93 Å), +0.03 (2 at 9.11 Å).", "All of one atom's couplings add up to: Pu +4.06 meV. The model fades them out between 7 and 14 Å, and each sum is of the faded ones, though the chief couplings are given whole.", "Cooled in UppASD, the model ends in another collinear order, 3.4 meV per spin below this order. That gain is 62.6% of the cooled state's energy. In that state the Pu–Pu pairs at 4.42 Å that are parallel in this order have a mean cosine of −1.00, and the Pu–Pu pairs at 7.70 Å that are parallel in this order have a mean cosine of −1.00.", "In a classical Monte Carlo (UppASD) the cooled state orders at 5.5 K, against 42 K in mean field. That state isn't the collinear order that was calculated. Couplings from small turns may not hold so far from the calculated order, so they suggest only that turning some spins would lower it. Its couplings of over a twentieth of the strongest join the spins only into chains. The Monte Carlo's figure then rests on what little holds the order together, and on the shape of the sample that was simulated, so it isn't given as a value. Whether and where the real crystal orders would also depend on quantum fluctuations and on the anisotropy, which is left out. The Curie–Weiss temperature is +16 K for these classical spins.", "In our tests this response put near neighbours' couplings up to about 4 meV too far in favour of the order that it started from. With couplings as weak as these, that can decide whether the order is stable, and raise its temperature and its magnons' energies and speeds.", "The remaining notes are on the crystal's structure and ground state.", "The ground state's moments on plutonium are the spins alone, without the orbital moments that spin–orbit coupling brings. The real moments on plutonium, and their order, may be quite different, or they may vanish.", "The magnetic order is undecided, since the states that were compared may fill their orbitals differently."]}, "run_times": {"this_property": ["r²SCAN single point (12 atoms, 36 k-points, spin-polarised, light settings): 3.4 min on 4 vCPUs (Intel Xeon).", "r²SCAN single point with exchange couplings (12 atoms, 70 k-points, spin-polarised): 7.7 min on 32 vCPUs (Intel Xeon).", "UppASD, classical Heisenberg Monte Carlo temperature scan with the model's ground state (2 spins and 50 couplings per cell, supercells of some thousands of spins): 24 s on 16 vCPUs (AMD EPYC).", "Together these used 4.5 vCPU-hours."]}}